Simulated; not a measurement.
{"formula": "LaGeBO5", "space_group": "P3_1", "property": "point defect", "of": {"defect": "Ge on B's site"}, "method": {"name": "HSE06 supercell at one k-point, with the atoms held where r²SCAN left them after a search in PBEsol, and corrected for its size", "program": "VASP 6.6.1, with our DFT code for the band gap and the permittivities, and pydefect 0.10.1 for the correction"}, "notes": ["Charges from +1 to −3 were calculated, in a supercell of 72 atoms whose images lie 9.8 Å apart. There, at one mean-value k-point, away from Γ, VASP relaxed 20 defect structures with PBEsol, and then, with r²SCAN, the best at each charge that the defect held. A relaxation stops, often at its first step in the second functional, once it is predicted to gain under 4 meV more in the first or 8 meV in the second, and that gain is counted. One that runs out of steps may have up to 50 meV left. The size correction (after Kumagai and Oba) uses a static permittivity of 11.3 to 11.8 by axis.", "Only the nearest neighbours are listed, so longer bonds may be left out.", "The remaining notes are on the crystal's structure and ground state.", "The gap in r²SCAN is typically 20 to 30% too narrow, by our tests."], "caution": "Some of these results are doubtful; see the notes after them.", "structure": {"cell": {"a": 7.016, "c": 6.866}, "sites": [["La", "3a", 0.0017, 0.412, 0], ["Ge", "3a", 0.4207, 0.006, 0.167], ["B", "3a", 0.0144, 0.8992, 0.9736], ["O", "3a", 0.0137, 0.0571, 0.11], ["O", "3a", 0.1394, 0.6126, 0.6728], ["O", "3a", 0.1549, 0.3479, 0.3452], ["O", "3a", 0.3266, 0.1419, 0.3257], ["O", "3a", 0.5478, 0.3897, 0.6564]], "relaxed_in": "r²SCAN", "starting_structure": "a measured one from the Crystallography Open Database"}, "values": {"host_band_gap_eV": 6.09, "stable_charges": null, "transition_levels": [{"charges": "+1/-1", "above_valence_band_eV": 3.9, "below_conduction_band_eV": 2.19}, {"charges": "-1/-3", "above_valence_band_eV": null, "below_conduction_band_eV": null}]}, "ground_state": {"method": "r²SCAN", "program": "our DFT code", "energy_above_hull_meV_per_atom": 0, "magnetic_order": "none"}, "notes_on_the_results": {"notes": ["VASP then ran HSE06 on five of the defect's structures and on the perfect cell, with the atoms held. Those are the states that were stable in r²SCAN or might become so, and the hybrid hasn't tested any other charge. The valence-band top is the perfect cell's highest level, moved by r²SCAN's step from its k-point to the true top, and the gap of 6.1 eV is HSE06's by our DFT code.", "The study in r²SCAN has these doubts. At a charge of −3, but for the move of the conduction-band bottom to HSE06's, electrons are bound hardly more deeply than in the perfect crystal, if at all, and may lie on the host. So that charge isn't counted. Whether a charge more negative than −1 is stable isn't known, since that turns on an energy that this method can't give. The hybrid ran only on its structures, so a level beside a charge of −3 isn't settled here either.", "As the Fermi level rises through the gap, the defect's charge seems to go from +1 to −1, then −3. (+1/−1) lies 3.90 eV above the valence-band top and 2.19 eV below the conduction-band bottom. It takes more than one electron at once (negative U), and there the charge 0 lies 0.53 eV higher. (−1/−3) isn't settled, and came out 4.43 eV above the valence-band top and 1.67 eV below the conduction-band bottom. It takes more than one electron at once (negative U), and there the charge −2 lies 0.65 eV higher.", "Counting from the valence-band top, the study from r²SCAN's energies, in the same gap, has (+1/−1) at 3.75 eV; (−1/−3) at 4.33 eV. Not all of that study's levels are settled.", "At a charge of +1, it has 4 O at 1.75 Å, where B had 4 O at 1.45 to 1.51 Å. At a charge of −1, it has 3 O at 1.80 to 1.87 Å, where B had 4 O at 1.45 to 1.51 Å (of which 1 O is now 2.56 Å away), and lies 0.4 Å off the site, and one O atom has moved 2.1 Å off its site. At a charge of −3, it has 4 O at 1.75 Å, where B had 4 O at 1.45 to 1.51 Å, and 2 O atoms have moved 1.1 Å off their sites.", "At a charge of −3 at least one starting structure didn't settle, or rearranged the whole cell, and is left out. Much of the conduction-band bottom lies on La, whose 4f levels r²SCAN misplaces, so the defect's levels are less sure than usual.", "HSE06 often makes so wide a gap too narrow, by a few tenths of an eV or, in the widest, by over 2 eV, so levels may lie further from one edge or both than is given, and one just inside the true gap may be missed."], "on_the_method": {"known_error": "This sort of defect wasn't checked systematically, but donors' levels deeper than 0.1 eV were 0.3 eV from measured ones on average, and anion vacancies' 0.5 eV."}}, "run_times": {"this_property": ["Our DFT code, r²SCAN single point (24 atoms, 4×4×4 k-mesh): 19 s on 4 vCPUs (Intel Xeon 6975P-C).", "Our DFT code, HSE06 single point with band energies (24 atoms, 18 k-points, bands at 2 k-points): 72 s on 16 vCPUs (AMD EPYC).", "Our DFT code, r²SCAN single point with band energies (24 atoms, 80 k-points, bands at 4 k-points): 22 s on 4 vCPUs (AMD EPYC).", "Our DFT code, r²SCAN DFPT Γ-point phonons, permittivity and Born charges with their ground state (24 atoms, 4×4×4 k-mesh, further k-points of its own for the field's response): 65 s on 16 vCPUs (AMD EPYC).", "pydefect, finite-size charge corrections, 25 runs: 2 to 4 s each on 4 vCPUs, summing to 55 s.", "Its runs, timed or not, include those on the perfect crystal, and the semilocal search for the defect's structures."]}}